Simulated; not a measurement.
{"subject": "A step of wet etching: the Si–Ge bond of Si(SiH₃)₂(OH)–GeH₃, attacked in water by OH⁻, with 3 further water molecules", "context": "The cluster is a free molecule that stands for one site of SiGe, with no lattice to hold it. The etchant is met in TMAH, KOH and ammonia baths. Clusters and etchants are crossed systematically, so this needn't be a workable etch, and one step's rate isn't a film's etch rate.", "cluster_smiles": "O[Si:1]([SiH3])([SiH3])[GeH3:2]", "etchant_smiles": "[OH-:3]", "numbered_atoms": "1 is the centre, 2 leaves it, and 3 or an atom like it attacks. Protons on N, O, S and halogens are free to move, so the names are of the starting forms.", "total_charge": -1, "method": {"search": "A learned potential (OrbMol-v2), with a correction for the solvent that we fitted to DFT, searched at random for the complexes, intermediates and saddles, with protons passing directly or by way of the other molecules. It kept only paths on which the named etchant breaks the named bond, though a water may bind the centre too, and which leave the cluster's other bonds whole. So an attack by another of the molecules, on another bond or on a capping group may be faster. Most of that search ran on a quicker network that we taught to copy the potential, which then refined the lowest. All structures are closed shells, so no path by way of radicals, or of the solid's own electrons and holes, was searched.", "structures_and_vibrations": "B3LYP-D4 in PySCF, in a C-PCM continuum of water with SMD's radii (but at least 2 Å for metals), then converged the lowest candidates, followed each saddle downhill to both its ends by relaxations in short steps, and gave the vibrations, by differences of its forces. Its basis is def2-SVP on H to F, and def2-TZVP on heavier atoms without the main groups' f functions, with diffuse functions on N, chalcogens and halogens. Every structure, vibration and energy here is from DFT or beyond. ", "energies": "Final energies are single points by PySCF, in the def2-TZVPD basis with density fitting, in SMD's continuum of water at 25 °C, with SMD18's radii for Br and I and at least 2 Å for each metal. Elements past Kr have def2's scalar-relativistic core potentials, and there is no other relativity, no spin–orbit coupling and no counterpoise correction. The second continuum is C-PCM, with 1.2 times the van der Waals radii (1.32 Å for H, and at least 2.4 Å for metals) and no surface tensions. The values in a vacuum are on the same structures. There most ions with two or more negative charges don't bind their last electrons, which only the basis holds in. CCSD(T) is a composite estimate of its basis limit in a vacuum, with ωB97M-V's solvation energy added: Hartree–Fock in quadruple zeta, MP2's correlation extrapolated from triple and quadruple zeta (both by PySCF), and Psi4's DLPNO-CCSD(T) less its local MP2 in triple zeta, with its normal cut-offs, but for a tight one on pairs and looser ones on triples. The bases are jun-cc-pV(n+d)Z for H, B to F and Al to Cl, cc-pwCVnZ for the d block, and aug-cc-pwCVnZ less its highest diffuse shell for the heavier p block, with core potentials from Cu on. The d block's outer cores and the heavier p block's d shells are correlated, and other cores are frozen. On 14 small reactions of ours, the local approximation was 0.014 eV (0.6% of their mean size) from canonical CCSD(T) on average, and at most 0.04 eV (3%), and bound every complex a little too weakly.", "charges_and_bond_orders": "Charges, Wiberg's bond orders (both in intrinsic atomic orbitals) and frontier levels are ωB97M-V's in SMD. Atoms are numbered by their lines in that point's own structure, and angles are in degrees.", "free_energies": "A free energy adds to each method's energy the zero-point and thermal terms of a rigid rotor and harmonic oscillator, with Grimme's free-rotor entropy for soft modes, at 1 mol/L. Each state is the lowest arrangement that was found for it, with no symmetry number or entropy of conformers, so values are for one bond. Changes of conformer and of hydrogen bonds, the moves of protons away from an intermediate's centre or within the reactants' and products' complexes, and a metal's uptake of water are all taken to be fast.", "barriers_and_rates": "The barrier is the largest rise in free energy along the path, from the separate reactants, their complex, or any intermediate that is reached before that rise's top. B3LYP-D4, with estimated thermal terms, judges which minima off the path are so reached. But where such a minimum seemed deep enough to raise the barrier, and its way in lay within about 30 kJ/mol of that top, ωB97M-V at 25 °C settles it for all methods. Every method's barrier is along the path that is lowest by ωB97M-V, which needn't be its own lowest. Rates are Eyring's, with no tunnelling or recrossing. The continuum is that of pure water at 25 °C at every temperature, which is a rough stand-in for a hot or concentrated bath, and its own entropy is counted in the energy. Bringing molecules together costs a gas's entropy here, so a barrier from the separate reactants probably grows too fast with temperature, by roughly 15 kJ/mol in 100 K, and these rates give no reliable activation energy."}, "known_errors": "These calculations missed their check against measurements, in every method. On 31 measured rates of molecules in water, ωB97M-V's barriers are 13 kJ/mol (17%) off on average, which is over a hundredfold in rate. It orders 49 of 53 clearly different pairs of molecules' rates rightly, but its differences are about as far off as the measured ones are large. Against 19 etch rates of Si, Ge and their compounds, each taken as one site's barrier, it's 27 kJ/mol (30%) off, and orders only 16 of 21 clear pairs rightly, so it doesn't predict selectivities. Its 22 activation energies are 30 kJ/mol (51%) too low on average. No molecule tested an oxidation, fluoride's attack on Si, or any bond of Si or Ge but Si–O, and nothing tested HfO₂, ZrO₂, a low-k film or any III–V compound but AlN. For bonds of Ge, ωB97M-V rightly makes SiGe slower than Si in TMAH, but with a barrier 40 kJ/mol (46%) too high. That of Ge in H₂O₂ is 57 (83%) too high, which wrongly makes it slower than Si there, though it really etches far faster. Water's own path also runs in such a bath, so a barrier above water's doesn't mean that this etchant slows the step. In our own tests, three new searches in place of the one, with an earlier and less thorough way of following them up, moved 102 barriers by 4 kJ/mol (6%) on average, 13 of them by over 10, and by at most 26. Converging and vibrating the structures again in a triple-zeta basis on every atom moved 21 smaller cases' barriers by 1.2 kJ/mol (1.4%) on average, and by at most 4. The forces leave out the grid's response. Adding it, on a finer grid, moved 34 structures' free energies by 0.3 kJ/mol on average (0.4% of a typical barrier), and by at most 3.", "separate_reactants": {"about": "The zero of every level is the cluster alone at 1 mol/L, and the etchant together with its waters at 1 mol/L, each in the continuum.", "cluster": {"centre": "Si2", "centre's_charge": 0.56, "centre's_neighbours": [{"atoms": "Si2–Ge5", "group": "GeH₃, which leaves", "length_ang": 2.4, "bond_order": 0.94, "charge": 0.2}, {"atoms": "Si2–O1", "group": "OH", "length_ang": 1.681, "bond_order": 0.74, "charge": -0.9, "hydrogen_bonds_accepted": 0, "angle_from_the_leaving_atom": 111}, {"atoms": "Si2–Si3", "group": "SiH₃", "length_ang": 2.354, "bond_order": 0.95, "charge": 0.36, "angle_from_the_leaving_atom": 109}, {"atoms": "Si2–Si4", "group": "SiH₃", "length_ang": 2.345, "bond_order": 0.97, "charge": 0.39, "angle_from_the_leaving_atom": 110}], "highest_filled_eV": -9.168, "lowest_empty_eV": 0.744}, "etchant_with_its_waters": {"molecules": "OH⁻ + 3 H₂O", "highest_filled_eV": -9.85}}, "mechanism": "associative: the centre takes a new group, and the bond breaks afterwards", "lowest_path_found": [{"point": "the reactants' complex", "molecules": "GeSi₃H₉O⁻ + 4 H₂O", "free_energy_at_25_C_kJ_per_mol": {"ωB97M-V": -17.0, "PBE0-D3(BJ)": -19.1, "r²SCAN-D4": -22.8, "LC-ωPBE-D3(BJ)": -12.9, "ωB97M-V in C-PCM": -20.2}, "energy_without_thermal_terms_by_ωB97M-V_kJ_per_mol": -80.3, "centre": "Si2", "centre's_charge": 0.61, "centre's_neighbours": [{"atoms": "Si2–Ge5", "group": "GeH₃, which leaves", "length_ang": 2.41, "bond_order": 0.91, "charge": 0.14}, {"atoms": "Si2–O1", "group": "O", "length_ang": 1.621, "bond_order": 0.89, "charge": -1.01, "hydrogen_bonds_accepted": 3, "angle_from_the_leaving_atom": 112}, {"atoms": "Si2–Si3", "group": "SiH₃", "length_ang": 2.359, "bond_order": 0.93, "charge": 0.32, "angle_from_the_leaving_atom": 106}, {"atoms": "Si2–Si4", "group": "SiH₃", "length_ang": 2.359, "bond_order": 0.93, "charge": 0.32, "angle_from_the_leaving_atom": 106}]}, {"point": "saddle 1", "what": "Between the two ends of its descents, Si2–O7 forms and H21 moves from O7 to O6.", "unstable_mode_per_cm": "655i", "that_mode_mostly_changes": ["O6–H21", "O7–H21"], "free_energy_at_25_C_kJ_per_mol": {"ωB97M-V": 31.5, "PBE0-D3(BJ)": 37.0, "r²SCAN-D4": 29.3, "LC-ωPBE-D3(BJ)": 36.6, "ωB97M-V in C-PCM": 30.9}, "energy_without_thermal_terms_by_ωB97M-V_kJ_per_mol": -30.0, "centre": "Si2", "centre's_charge": 0.56, "centre's_neighbours": [{"atoms": "Si2–Ge5", "group": "GeH₃, which leaves", "length_ang": 2.4, "bond_order": 0.94, "charge": 0.19}, {"atoms": "Si2–O1", "group": "OH", "length_ang": 1.704, "bond_order": 0.68, "charge": -0.92, "hydrogen_bonds_accepted": 0, "angle_from_the_leaving_atom": 107}, {"atoms": "Si2–Si3", "group": "SiH₃", "length_ang": 2.346, "bond_order": 0.96, "charge": 0.37, "angle_from_the_leaving_atom": 112}, {"atoms": "Si2–Si4", "group": "SiH₃", "length_ang": 2.339, "bond_order": 0.97, "charge": 0.4, "angle_from_the_leaving_atom": 113}, {"atoms": "Si2–O7", "group": "OH₂", "length_ang": 2.738, "bond_order": 0.08, "charge": -0.82, "hydrogen_bonds_accepted": 1, "angle_from_the_leaving_atom": 78}], "other_changing_bonds": [{"atoms": "O6–H21", "length_ang": 1.269, "bond_order": 0.39}, {"atoms": "O7–H21", "length_ang": 1.164, "bond_order": 0.48}]}, {"point": "intermediate 1", "what": "an adduct", "molecules": "GeSi₃H₁₁O₂⁻ + 3 H₂O", "free_energy_at_25_C_kJ_per_mol": {"ωB97M-V": -0.8, "PBE0-D3(BJ)": 8.2, "r²SCAN-D4": 4.6, "LC-ωPBE-D3(BJ)": 20.1, "ωB97M-V in C-PCM": -8.3}, "energy_without_thermal_terms_by_ωB97M-V_kJ_per_mol": -74.0, "centre": "Si2", "centre's_charge": 0.94, "centre's_neighbours": [{"atoms": "Si2–Ge5", "group": "GeH₃, which leaves", "length_ang": 2.925, "bond_order": 0.39, "charge": -0.2}, {"atoms": "Si2–O1", "group": "OH", "length_ang": 1.698, "bond_order": 0.67, "charge": -0.87, "hydrogen_bonds_accepted": 1, "angle_from_the_leaving_atom": 79}, {"atoms": "Si2–Si3", "group": "SiH₃", "length_ang": 2.337, "bond_order": 0.93, "charge": 0.3, "angle_from_the_leaving_atom": 80}, {"atoms": "Si2–Si4", "group": "SiH₃", "length_ang": 2.337, "bond_order": 0.94, "charge": 0.32, "angle_from_the_leaving_atom": 80}, {"atoms": "Si2–O6", "group": "OH", "length_ang": 1.741, "bond_order": 0.57, "charge": -0.91, "hydrogen_bonds_accepted": 1, "angle_from_the_leaving_atom": 172}]}, {"point": "held point 1", "what": "No clearly lower saddle was found for this part, in which Si2–Ge5 breaks. So B3LYP-D4 held that bond at a series of lengths, and relaxed each structure from its neighbour, starting from an arrangement that the learned potential had searched for. All of that scan lies under a minimum with the bond whole, in another arrangement, so this is that minimum, with the bond held. Any barrier between the two arrangements isn't counted.", "scan's_lengths_ang": [2.93, 3.06], "scan's_B3LYP-D4_energies_above_a_minimum_with_the_bond_whole_kJ_per_mol": [-3.9, -6.6], "free_energy_at_25_C_kJ_per_mol": {"ωB97M-V": -0.1, "PBE0-D3(BJ)": 8.9, "r²SCAN-D4": 5.2, "LC-ωPBE-D3(BJ)": 20.7, "ωB97M-V in C-PCM": -7.6}, "energy_without_thermal_terms_by_ωB97M-V_kJ_per_mol": -74.0, "centre": "Si2", "centre's_charge": 0.94, "centre's_neighbours": [{"atoms": "Si2–Ge5", "group": "GeH₃, which leaves", "length_ang": 2.925, "bond_order": 0.39, "charge": -0.2}, {"atoms": "Si2–O1", "group": "OH", "length_ang": 1.698, "bond_order": 0.67, "charge": -0.87, "hydrogen_bonds_accepted": 1, "angle_from_the_leaving_atom": 79}, {"atoms": "Si2–Si3", "group": "SiH₃", "length_ang": 2.337, "bond_order": 0.93, "charge": 0.3, "angle_from_the_leaving_atom": 80}, {"atoms": "Si2–Si4", "group": "SiH₃", "length_ang": 2.337, "bond_order": 0.94, "charge": 0.32, "angle_from_the_leaving_atom": 80}, {"atoms": "Si2–O6", "group": "OH", "length_ang": 1.741, "bond_order": 0.57, "charge": -0.91, "hydrogen_bonds_accepted": 1, "angle_from_the_leaving_atom": 172}]}, {"point": "intermediate 2", "what": "an intermediate with the bond broken and a new group on the centre", "molecules": "Si₃H₈O₂ + GeH₃⁻ + 3 H₂O", "free_energy_at_25_C_kJ_per_mol": {"ωB97M-V": -21.7, "PBE0-D3(BJ)": -12.7, "r²SCAN-D4": -20.1, "LC-ωPBE-D3(BJ)": 3.1, "ωB97M-V in C-PCM": -32.1}, "energy_without_thermal_terms_by_ωB97M-V_kJ_per_mol": -89.4, "centre": "Si2", "centre's_charge": 1.06, "centre's_neighbours": [{"atoms": "Si2–Ge5", "group": "GeH₃, which leaves", "length_ang": 4.226, "bond_order": 0, "charge": -0.36}, {"atoms": "Si2–O1", "group": "OH", "length_ang": 1.666, "bond_order": 0.74, "charge": -0.9, "hydrogen_bonds_accepted": 1, "angle_from_the_leaving_atom": 46}, {"atoms": "Si2–Si3", "group": "SiH₃", "length_ang": 2.361, "bond_order": 0.92, "charge": 0.29, "angle_from_the_leaving_atom": 66}, {"atoms": "Si2–Si4", "group": "SiH₃", "length_ang": 2.348, "bond_order": 0.94, "charge": 0.34, "angle_from_the_leaving_atom": 138}, {"atoms": "Si2–O6", "group": "OH", "length_ang": 1.653, "bond_order": 0.78, "charge": -0.93, "hydrogen_bonds_accepted": 0, "angle_from_the_leaving_atom": 114}], "imaginary_modes_counted_as_real_per_cm": ["15i"]}, {"point": "saddle 2", "what": "Between the two ends of its descents, H10 moves from O1 to Ge5.", "unstable_mode_per_cm": "1403i", "that_mode_mostly_changes": ["O1–H10", "Ge5–H10"], "free_energy_at_25_C_kJ_per_mol": {"ωB97M-V": -2.8, "PBE0-D3(BJ)": 0.4, "r²SCAN-D4": -14.2, "LC-ωPBE-D3(BJ)": 14.4, "ωB97M-V in C-PCM": -12.1}, "energy_without_thermal_terms_by_ωB97M-V_kJ_per_mol": -62.1, "centre": "Si2", "centre's_charge": 1.08, "centre's_neighbours": [{"atoms": "Si2–Ge5", "group": "GeH₄, which leaves", "length_ang": 4.101, "bond_order": 0, "charge": -0.07}, {"atoms": "Si2–O1", "group": "O", "length_ang": 1.629, "bond_order": 0.85, "charge": -0.99, "hydrogen_bonds_accepted": 2, "angle_from_the_leaving_atom": 42}, {"atoms": "Si2–Si3", "group": "SiH₃", "length_ang": 2.369, "bond_order": 0.9, "charge": 0.26, "angle_from_the_leaving_atom": 70}, {"atoms": "Si2–Si4", "group": "SiH₃", "length_ang": 2.355, "bond_order": 0.93, "charge": 0.32, "angle_from_the_leaving_atom": 137}, {"atoms": "Si2–O6", "group": "OH", "length_ang": 1.666, "bond_order": 0.74, "charge": -0.94, "hydrogen_bonds_accepted": 0, "angle_from_the_leaving_atom": 116}], "other_changing_bonds": [{"atoms": "O1–H10", "length_ang": 1.292, "bond_order": 0.34}, {"atoms": "Ge5–H10", "length_ang": 1.805, "bond_order": 0.59}]}, {"point": "the products' complex", "molecules": "Si₃H₇O₂⁻ + GeH₄ + 3 H₂O", "free_energy_at_25_C_kJ_per_mol": {"ωB97M-V": -82.4, "PBE0-D3(BJ)": -64.7, "r²SCAN-D4": -79.9, "LC-ωPBE-D3(BJ)": -70.3, "ωB97M-V in C-PCM": -82.1}, "energy_without_thermal_terms_by_ωB97M-V_kJ_per_mol": -140.0, "centre": "Si2", "centre's_charge": 1.09, "centre's_neighbours": [{"atoms": "Si2–Ge5", "group": "GeH₄, which leaves", "length_ang": 4.35, "bond_order": 0, "charge": 0.38}, {"atoms": "Si2–O1", "group": "OH", "length_ang": 1.674, "bond_order": 0.71, "charge": -0.94, "hydrogen_bonds_accepted": 0}, {"atoms": "Si2–Si3", "group": "SiH₃", "length_ang": 2.371, "bond_order": 0.88, "charge": 0.26}, {"atoms": "Si2–Si4", "group": "SiH₃", "length_ang": 2.366, "bond_order": 0.9, "charge": 0.28}, {"atoms": "Si2–O6", "group": "O", "length_ang": 1.604, "bond_order": 0.95, "charge": -1.07, "hydrogen_bonds_accepted": 2}], "imaginary_modes_counted_as_real_per_cm": ["14i"]}], "barrier": {"at_25_C_kJ_per_mol": {"ωB97M-V": 48.5, "PBE0-D3(BJ)": 56.1, "r²SCAN-D4": 52.1, "LC-ωPBE-D3(BJ)": 49.6, "ωB97M-V in C-PCM": 51.1}, "range_over_the_methods_kJ_per_mol": 7.6, "that_range_as_percent_of_ωB97M-V's_barrier": 16, "by_ωB97M-V_it_runs": "from the reactants' complex to saddle 1", "its_parts_by_ωB97M-V_kJ_per_mol": {"energy_in_a_vacuum": 69.2, "the_continuum": -19.0, "zero_point_energy": -9.8, "thermal_enthalpy": -4.2, "minus_T_times_entropy": 12.3}, "the_same_rise_by_the_structures'_B3LYP-D4_kJ_per_mol": 62.6}, "rates": [{"celsius": 25, "barrier_by_ωB97M-V_kJ_per_mol": 48.5, "log10_of_the_rate_per_second_with_1_mol_per_L_of_etchant": {"ωB97M-V": 4.3, "PBE0-D3(BJ)": 3.0, "r²SCAN-D4": 3.7, "LC-ωPBE-D3(BJ)": 4.1, "ωB97M-V in C-PCM": 3.8}, "log10_of_the_dilute_rate_constant_from_the_separate_reactants_by_ωB97M-V_L_per_mol_s": 7.3}, {"celsius": 80, "barrier_by_ωB97M-V_kJ_per_mol": 50.0, "log10_of_the_rate_per_second_with_1_mol_per_L_of_etchant": {"ωB97M-V": 5.5, "PBE0-D3(BJ)": 4.3, "r²SCAN-D4": 4.9, "LC-ωPBE-D3(BJ)": 5.3, "ωB97M-V in C-PCM": 5.1}}], "net_reaction": {"about": "That bond's reaction with the neutral reagent, between separate molecules in the continuum with no explicit water, each at 1 mol/L but for water, which is pure. Against eight measured equilibria, ωB97M-V's net reactions are 28 kJ/mol (109%) too favourable for the four in which HF replaces a borate's OH, and 6 (47%) off on average for the rest.", "smiles": "O + O[Si]([SiH3])([SiH3])[GeH3] >> O[Si](O)([SiH3])[SiH3] + [GeH4]", "free_energy_at_25_C_kJ_per_mol": {"ωB97M-V": -83.2, "PBE0-D3(BJ)": -65.1, "r²SCAN-D4": -77.9, "LC-ωPBE-D3(BJ)": -73.6, "CCSD(T)": -77.4, "ωB97M-V in C-PCM": -87.6}, "energy_without_thermal_terms_by_ωB97M-V_kJ_per_mol": -66.4}, "other_saddles_or_held_points": {"about": "These are the structures' own B3LYP-D4 energies, with no thermal terms, above the reactants' complex. None is on the paths above.", "list": [{"between": ["the reactants' complex", "intermediate 2"], "is_a_saddle": true, "energy_kJ_per_mol": 69.3, "changing_bonds_ang": ["Si–Ge 2.43", "Si–O 2.56"]}]}, "starts_in_the_search": 9659, "series": ["Si(OH)–GeH₃, with SiH₃ or GeH₃ on the centre, in which what changes is the number of GeH₃ groups on the centre", "Si(SiH₃)₂(OH)–GeH₃ with each etchant"], "structures_ang": {"the separate cluster": ["O -1.982 -0.165 -0.846", "Si -0.429 -0.033 -0.214", "Si 0.600 -2.144 -0.056", "Si 0.759 1.325 -1.713", "Ge -0.472 0.991 1.957", "H -2.630 -0.680 -0.341", "H -0.190 -3.050 0.821", "H 0.728 -2.783 -1.394", "H 1.961 -1.992 0.527", "H 0.803 0.715 -3.069", "H 0.138 2.673 -1.819", "H 2.151 1.479 -1.215", "H 0.954 1.070 2.539", "H -1.346 0.171 2.931", "H -1.046 2.422 1.889"], "the reactants' complex": ["O -0.714 -0.027 -0.110", "Si 0.844 0.202 -0.497", "Si 1.800 2.058 0.603", "Si 1.178 0.538 -2.808", "Ge 2.201 -1.697 0.100", "O -2.547 -0.578 3.174", "O -2.494 0.031 -2.074", "O -1.854 1.634 1.585", "O -1.406 -2.220 1.190", "H -2.377 0.266 2.699", "H 3.232 2.213 0.218", "H 1.749 1.911 2.085", "H 1.108 3.333 0.262", "H 0.689 -0.616 -3.614", "H 2.630 0.706 -3.106", "H 0.479 1.755 -3.310", "H 2.075 -2.044 1.605", "H 3.705 -1.460 -0.182", "H 1.795 -2.973 -0.679", "H -2.169 -1.249 2.561", "H -2.396 -0.810 -2.544", "H -1.818 -0.011 -1.336", "H -1.425 1.030 0.903", "H -2.591 2.056 1.119", "H -0.585 -2.642 1.482", "H -1.111 -1.408 0.675"], "saddle 1": ["O -0.401 -2.247 2.705", "Si -0.099 -0.996 1.587", "Si 2.132 -0.309 1.822", "Si -1.669 0.626 2.199", "Ge -0.518 -1.911 -0.591", "O -1.399 1.702 -1.658", "O 0.317 1.184 -0.016", "O 2.100 1.051 -2.090", "O -0.207 0.619 -3.723", "H 0.134 -3.051 2.620", "H 2.902 -0.440 0.558", "H 2.825 -1.159 2.837", "H 2.243 1.096 2.297", "H -2.612 0.927 1.091", "H -1.024 1.897 2.624", "H -2.490 0.149 3.352", "H -0.671 -3.450 -0.482", "H 0.622 -1.643 -1.595", "H -1.824 -1.379 -1.220", "H -2.209 1.242 -1.398", "H -0.533 1.440 -0.769", "H 0.473 1.990 0.498", "H 1.425 0.895 -2.785", "H 1.545 1.097 -1.268", "H -0.728 1.006 -2.942", "H -0.334 -0.338 -3.653"], "intermediate 1": ["O -0.707 -1.059 0.847", "Si -0.983 0.480 0.186", "Si 0.679 1.417 -1.164", "Si -2.177 2.033 1.460", "Ge 1.019 1.120 2.219", "O -2.155 -0.126 -0.950", "O 1.802 -2.124 0.582", "O 1.637 -2.248 -2.155", "O -1.115 -2.050 -2.709", "H -1.302 -1.734 0.481", "H 1.979 0.700 -1.072", "H 0.905 2.824 -0.726", "H 0.336 1.469 -2.621", "H -1.456 3.336 1.462", "H -2.333 1.592 2.875", "H -3.562 2.309 0.960", "H 1.515 2.552 2.693", "H 0.699 0.502 3.646", "H 2.445 0.450 2.003", "H -2.598 0.551 -1.482", "H 2.400 -1.434 0.912", "H 0.901 -1.748 0.739", "H 1.948 -3.126 -2.420", "H 1.762 -2.218 -1.173", "H -1.482 -1.371 -2.101", "H -0.157 -2.099 -2.491"], "held point 1": ["O -0.707 -1.059 0.847", "Si -0.983 0.480 0.186", "Si 0.679 1.417 -1.164", "Si -2.177 2.033 1.460", "Ge 1.019 1.120 2.219", "O -2.155 -0.126 -0.950", "O 1.802 -2.124 0.582", "O 1.637 -2.248 -2.155", "O -1.115 -2.050 -2.709", "H -1.302 -1.734 0.481", "H 1.979 0.700 -1.072", "H 0.905 2.824 -0.726", "H 0.336 1.469 -2.621", "H -1.456 3.336 1.462", "H -2.333 1.592 2.875", "H -3.562 2.309 0.960", "H 1.515 2.552 2.693", "H 0.699 0.502 3.646", "H 2.445 0.450 2.003", "H -2.598 0.551 -1.482", "H 2.400 -1.434 0.912", "H 0.901 -1.748 0.739", "H 1.948 -3.126 -2.420", "H 1.762 -2.218 -1.173", "H -1.482 -1.371 -2.101", "H -0.157 -2.099 -2.491"], "intermediate 2": ["O -0.655 1.285 -0.377", "Si -0.520 -0.002 -1.425", "Si 1.747 -0.624 -1.642", "Si -1.503 0.648 -3.457", "Ge 2.011 1.691 1.504", "O -1.406 -1.295 -0.899", "O -0.392 -0.733 3.024", "O -2.297 0.886 1.834", "O -0.352 -2.682 1.135", "H 0.166 1.485 0.185", "H 1.855 -1.654 -2.715", "H 2.604 0.526 -2.034", "H 2.290 -1.222 -0.393", "H -1.436 -0.451 -4.458", "H -2.934 1.014 -3.264", "H -0.795 1.829 -4.020", "H 2.031 0.637 2.717", "H 2.348 2.951 2.426", "H 3.523 1.408 1.079", "H -3.060 0.350 1.568", "H 0.436 -0.226 2.921", "H -0.312 -2.002 1.858", "H -1.090 -0.143 2.648", "H -1.806 1.059 0.997", "H 0.573 -2.897 0.939", "H -1.027 -1.840 -0.152"], "saddle 2": ["O -0.183 1.323 -0.300", "Si -0.943 0.169 -1.163", "Si 0.632 -1.377 -2.025", "Si -2.191 1.138 -2.908", "Ge 2.716 0.722 0.605", "O -2.064 -0.689 -0.279", "O 0.236 -0.507 3.164", "O -1.023 1.726 2.207", "O -0.980 -2.348 1.565", "H 1.036 1.076 0.049", "H -0.049 -2.352 -2.927", "H 1.698 -0.714 -2.827", "H 1.302 -2.172 -0.957", "H -2.871 0.114 -3.751", "H -3.243 2.058 -2.388", "H -1.308 1.934 -3.807", "H 3.623 1.929 1.049", "H 3.695 -0.041 -0.359", "H 2.829 -0.191 1.888", "H -0.741 1.636 1.252", "H 1.146 -0.429 2.828", "H -0.503 -1.718 2.168", "H -0.203 0.333 2.872", "H -0.631 2.558 2.510", "H -0.279 -2.861 1.136", "H -1.701 -1.319 0.399"], "the products' complex": ["O 0.266 -1.455 -0.343", "Si 0.700 -0.488 0.953", "Si 0.440 -1.804 2.908", "Si 2.996 -0.065 0.571", "Ge -0.441 0.814 -3.037", "O -0.160 0.859 1.089", "O -2.728 0.681 0.684", "O 0.796 3.067 0.020", "O -2.463 -1.731 -0.555", "H -0.703 -1.621 -0.451", "H 0.893 -1.088 4.137", "H 1.203 -3.086 2.860", "H -0.992 -2.169 3.132", "H 3.242 0.622 -0.730", "H 3.569 0.803 1.639", "H 3.805 -1.319 0.559", "H 0.958 1.100 -2.468", "H -0.644 1.649 -4.317", "H -0.563 -0.678 -3.388", "H -1.514 1.196 -2.008", "H -2.942 1.355 0.021", "H -2.718 -1.642 -1.486", "H -1.732 0.786 0.851", "H 0.427 2.217 0.415", "H -2.664 -0.847 -0.148", "H 0.968 2.844 -0.907"]}, "run_times": ["search by a learned potential (OrbMol-v2) plus a model of solvation (26 atoms): 844 s on 32 vCPUs (AMD EPYC).", "convergence of saddles, with the descents to their ends, by B3LYP-D4 in C-PCM water, in PySCF, 5 runs (26 atoms): 497 to 1,763 s each on 8 vCPUs (AMD EPYC, Intel Xeon).", "relaxation of the lowest candidates by B3LYP-D4 in C-PCM water, in PySCF, 4 runs (26 atoms): 400 to 592 s each on 8 vCPUs (AMD EPYC, Intel Xeon).", "vibrations by B3LYP-D4 in C-PCM water, in PySCF, 8 runs (15 to 26 atoms): 145 to 1,086 s each on 16 vCPUs (AMD EPYC, Intel Xeon).", "def2-TZVPD single points in PySCF, in four functionals in SMD water, and in ωB97M-V also in C-PCM and a vacuum, 13 runs (3 to 26 atoms): 18 to 1,200 s each on 4 vCPUs (AMD EPYC, Intel Xeon).", "search by a learned potential (OrbMol-v2) plus a model of solvation, 5 runs (11 to 26 atoms): 24 to 424 s each on 16 vCPUs (AMD EPYC).", "relaxed scan of a bond by B3LYP-D4 in C-PCM water, in PySCF (26 atoms): 163 s on 8 vCPUs (Intel Xeon).", "relaxation of the lowest candidates by B3LYP-D4 in C-PCM water, in PySCF, 5 runs (3 to 15 atoms): 17 to 108 s each on 4 vCPUs (AMD EPYC).", "vibrations by B3LYP-D4 in C-PCM water, in PySCF, 4 runs (3 to 13 atoms): 7 to 368 s each on 4 vCPUs (AMD EPYC).", "search by a learned potential (OrbMol-v2) plus a model of solvation, 2 runs (3 to 5 atoms): 10 to 15 s each on 4 vCPUs (AMD EPYC)."]}